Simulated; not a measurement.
{"formula": "YZnAsO", "space_group": "P4/nmm", "property": "point defect", "of": {"defect": "interstitial H"}, "method": {"name": "HSE06 supercell at one k-point, with the atoms held where r²SCAN left them after a search in PBEsol, and corrected for its size", "program": "VASP 6.6.1, with our DFT code for the band gap and the permittivities, and pydefect 0.10.1 for the correction", "known_error": "Hydrogen's levels were 0.09 eV from measured ones on average in eight semiconductors."}, "notes": ["Charges from +1 to −1 were calculated, in a supercell of 64 atoms whose images lie 11.1 Å apart. There, at one mean-value k-point, away from Γ, VASP relaxed eleven defect structures with PBEsol, and then, with r²SCAN, the best at each charge that the defect held. A relaxation stops, often at its first step in the second functional, once it is predicted to gain under 4 meV more in the first or 8 meV in the second, and that gain is counted. One that runs out of steps may have up to 50 meV left. The size correction (after Kumagai and Oba) uses a static permittivity of 18 to 29 by axis.", "Only its likeliest places were calculated, so a lower one may have been missed. Only the nearest neighbours are listed, so longer bonds may be left out.", "The remaining notes are on the crystal's structure and ground state.", "The gap in r²SCAN is typically 20 to 30% too narrow, by our tests."], "structure": {"origin_choice": 2, "cell": {"a": 3.938, "c": 8.88}, "sites": [["Y", "2c", 0.25, 0.25, 0.3783], ["Zn", "2a", 0.75, 0.25, 0], ["As", "2c", 0.25, 0.25, 0.8197], ["O", "2b", 0.75, 0.25, 0.5]], "relaxed_in": "r²SCAN", "starting_structure": "a calculated one from the Materials Project"}, "values": {"host_band_gap_eV": 1.79, "stable_charges": [1, -1], "transition_levels": [{"charges": "+1/-1", "above_valence_band_eV": 0.56, "below_conduction_band_eV": 1.23}]}, "ground_state": {"method": "r²SCAN", "program": "our DFT code", "energy_above_hull_meV_per_atom": 0, "magnetic_order": "none"}, "notes_on_the_results": {"notes": ["VASP then ran HSE06 on three of the defect's structures and on the perfect cell, with the atoms held. Those are the states that were stable in r²SCAN or might become so, and the hybrid hasn't tested any other charge. The valence-band top is the perfect cell's highest level, moved by r²SCAN's step from its k-point to the true top, and the gap of 1.8 eV is HSE06's by our DFT code.", "As the Fermi level rises through the gap, the defect's charge goes from +1 to −1. (+1/−1) lies 0.56 eV above the valence-band top and 1.23 eV below the conduction-band bottom. It takes more than one electron at once (negative U), and there the charge 0 lies 0.55 eV higher by a hydrogen-like estimate.", "Counting from the valence-band top, the study from r²SCAN's energies, in the same gap, has (+1/−1) at 0.58 eV.", "At a charge of +1, it has 1 As at 1.54 Å. At a charge of −1, it has 1 Y at 2.01 Å and 4 Zn at 2.23 to 2.28 Å."]}, "run_times": {"this_property": ["Our DFT code, r²SCAN single point (8 atoms, 64 k-points): 6 s on 4 vCPUs (AMD EPYC).", "Our DFT code, HSE06 single point with band energies (8 atoms, 64 k-points, bands at 1 k-point): 26 s on 16 vCPUs (AMD EPYC).", "Our DFT code, r²SCAN single point with band energies (8 atoms, 128 k-points, bands at 4 k-points): 5 s on 4 vCPUs (AMD EPYC).", "Our DFT code, r²SCAN DFPT Γ-point phonons, permittivity and Born charges with their ground state (8 atoms, 100 k-points, 500-point k-mesh for the density and further k-points of its own for the field's response): 59 s on 16 vCPUs (AMD EPYC).", "pydefect, finite-size charge corrections, 13 runs: 2 to 4 s each on 4 vCPUs, summing to 34 s.", "Its runs, timed or not, include those on the perfect crystal, and the semilocal search for the defect's structures."]}}